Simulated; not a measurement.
{"formula": "AgPd(IO3)3", "space_group": "P-1", "property": "relaxed structure and formation energy", "method": {"name": "r²SCAN", "program": "our DFT code", "known_error": "On oxides and halides in our tests, it missed measured formation enthalpies by 0.07 eV per atom and volumes by 1% on average. Its competing phases and elements may have used any of our builds. Put on one zero, their energies agreed within 0.13 meV per atom in nine of ten, but about one magnetic run in fifty ended in another state."}, "notes": ["A learned potential took the relaxation's first steps, and DFT finished it. No distortion of lower symmetry was looked for, except any that an order of spins or orbitals brings, so the crystal may be unstable against one.", "The values with spin–orbit coupling rest on a further run, with no atom moved. All the others leave it out. In our tests on six compounds, our DFT code and VASP differed by 0.01 eV per atom on average in the coupling's effect on the formation energy.", "The hull is built from a list of measured and predicted phases of these elements, in the same method. Most of those were relaxed by a learned potential and then loosely by DFT, which in a few left the potential's cell as it was.", "In our tests the cohesive energies of 22 transition metals missed by 0.4 eV per atom on average, and a compound carries its elements' errors in proportion.", "A label such as Pd1 counts that element's sites, in the structure's order.", "Our list of phases has no other structure of this formula, so none was compared.", "r²SCAN puts Cu's and Ag's filled d levels too high, so such a compound's gap is typically 0.8 to 1.5 eV too narrow, and can close."], "structure": {"cell": {"a": 7.385, "b": 8.078, "c": 8.519, "alpha": 63.18, "beta": 76.7, "gamma": 82.74}, "sites": [["Ag", "2i", 0.3085, 0.164, 0.1635], ["Pd", "1a", 0, 0, 0], ["Pd", "1b", 0, 0, 0.5], ["I", "2i", 0.2588, 0.6448, 0.7632], ["I", "2i", 0.2815, 0.2054, 0.5992], ["I", "2i", 0.3045, 0.7114, 0.2145], ["O", "2i", 0.0817, 0.2222, 0.7703], ["O", "2i", 0.107, 0.861, 0.7236], ["O", "2i", 0.137, 0.2272, 0.438], ["O", "2i", 0.2198, 0.56, 0.0018], ["O", "2i", 0.2724, 0.9329, 0.014], ["O", "2i", 0.3253, 0.4466, 0.5065], ["O", "2i", 0.3319, 0.828, 0.3469], ["O", "2i", 0.4512, 0.3282, 0.8649], ["O", "2i", 0.4781, 0.764, 0.6874]], "relaxed_in": "r²SCAN", "before_relaxation": {"source": "a measured one from the Crystallography Open Database", "space_group": "P-1", "cell": {"a": 7.315, "b": 7.991, "c": 8.575, "alpha": 63.75, "beta": 76.59, "gamma": 82.27}, "sites": [["Ag", "2i", 0.3167, 0.1786, 0.1575], ["Pd", "1a", 0, 0, 0], ["Pd", "1b", 0, 0, 0.5], ["I", "2i", 0.2465, 0.644, 0.768], ["I", "2i", 0.2798, 0.2091, 0.603], ["I", "2i", 0.3058, 0.7156, 0.2144], ["O", "2i", 0.0791, 0.2238, 0.7721], ["O", "2i", 0.0894, 0.8586, 0.731], ["O", "2i", 0.1405, 0.2263, 0.4422], ["O", "2i", 0.2136, 0.5601, 0.0035], ["O", "2i", 0.2738, 0.9311, 0.0134], ["O", "2i", 0.3214, 0.4513, 0.5092], ["O", "2i", 0.325, 0.8335, 0.3455], ["O", "2i", 0.4461, 0.3266, 0.8576], ["O", "2i", 0.4625, 0.7641, 0.6871]]}}, "values": {"formation_energy_eV_per_atom": -0.305, "energy_above_hull_meV_per_atom": 6, "cohesive_energy_eV_per_atom": 2.9, "band_gap_eV": 1.87, "gap_is_direct": false, "least_direct_gap_eV": 1.93, "density_g_per_cm3": 5.56, "volume_Å3_per_atom": 15.76, "magnetic_order": "none", "formation_energy_with_spin_orbit_eV_per_atom": -0.292, "band_gap_with_spin_orbit_eV": 1.81, "least_direct_gap_with_spin_orbit_eV": 1.85, "dimensions_of_bonding": 3, "is_polar": false, "nearest_neighbours_Å": {"I–O": 1.78, "Pd–O": 1.99, "Ag–O": 2.33}, "neighbours": {"Ag": "7 O at 2.33 to 3.00 Å and 1 Pd at 3.08 Å [1 more O at 3.28 Å]", "Pd1": "4 O (2 at 1.99 and 2 at 2.03 Å) [PdO₄ square]", "Pd2": "4 O at 2.01 Å and 2 Ag at 3.08 Å [PdO₄ square]", "I1 and I2": "3 O at 1.78 to 1.89 Å [IO₃ trigonal pyramid]", "I3": "4 O (2 at 1.82, 1 at 1.87 and 1 at 2.47 Å) [IO₃ trigonal pyramid]", "O1": "1 I at 1.86 Å and 1 Pd at 1.99 Å (I–O–Pd 121°)", "O2 and O5": "1 I at 1.87 to 1.89 Å, 1 Pd at 2.01 to 2.03 Å (I–O–Pd 113 to 122°) and 1 Ag at 2.76 to 3.00 Å", "O3": "1 I at 1.86 Å, 1 Pd at 2.01 Å (I–O–Pd 116°) and 1 Ag at 2.62 Å", "O4": "1 I at 1.79 Å and 1 Ag at 2.91 Å (I–O–Ag 109°)", "O6": "2 I at 1.78 and 2.47 Å (134° apart)", "O7, O8 and O9": "1 I at 1.82 Å and 1 Ag at 2.33 to 2.50 Å (I–O–Ag 108 to 135°)"}, "lowest_mixture_of_other_formulas": [{"formula": "AgI3O8", "space_group": "I-4", "share_of_atoms": 0.857, "formation_energy_eV_per_atom": -0.266, "structure_is_from": "the Materials Project"}, {"formula": "PdO", "space_group": "P4_2/mmc", "share_of_atoms": 0.143, "formation_energy_eV_per_atom": -0.586, "structure_is_from": "the Materials Project"}], "energy_above_that_mixture_meV_per_atom": 6}, "measured": ["Measured at 173 K: a = 7.315 Å, b = 7.991 Å, c = 8.575 Å, α = 63.75°, β = 76.59° and γ = 82.27° (Sun et al., Inorganic Chemistry, 2010; COD 4316839). The relaxed volume is 1.0% larger. In the measured cell, the relaxed fractional coordinates put every atom within 0.13 Å of its measured place.", "Measured: volume 15.61 Å³/atom (173 K, diffraction)."], "notes_on_the_results": {"notes": ["Through its 7 O, Ag shares edges with 1 Pd and 1 I, and corners with 1 Pd and 5 I. Through its 4 O, Pd1 shares corners with 2 Ag and 4 I. Through its 4 O, Pd2 shares edges with 2 Ag, and corners with 4 I. Through its 3 O, I1 shares corners with 3 Ag and 1 Pd. Through its 3 O, I2 shares corners with 1 Ag, 2 Pd and 1 I (I–O–I 134°). Through its 4 O, I3 shares an edge with 1 Ag, and corners with 1 Ag, 1 Pd and 1 I (I–O–I 134°).", "The strongest bonds, judged by their lengths, form a three-dimensional network, which would be layers without the I–O bonds of 2.47 Å or more.", "The formation energy is relative to fcc Ag, fcc Pd (ferromagnetic in r²SCAN, unlike the real metal; the moments lower that metal by about 10 meV per Pd atom), solid I₂ and O₂ molecules.", "No moments survive from a start with parallel spins.", "The band gap is indirect, from the zone-boundary point k = (0, 0.5, 0) to the zone-boundary point k = (0.5, 0, 0.5). The least direct gap lies at the zone-boundary point k = (0.5, 0, 0.5). Here k is in the reciprocal axes of the conventional cell."]}, "run_times": {"relaxation_and_ground_state": ["The learned potential PET-MAD, first guess at the structure, which DFT may not use (28 atoms): 18 s on 4 vCPUs (Intel Xeon).", "Our DFT code, r²SCAN single point, 2 runs (28 atoms): 12 s (3×3×3 k-mesh, spin-polarised) and 16 s (100 k-points) on 16 vCPUs (AMD EPYC).", "Our DFT code, r²SCAN single point (28 atoms, 18 k-points): 13 s on 4 vCPUs (AMD EPYC).", "Our DFT code, r²SCAN relaxation (28 atoms, 3×3×3 k-mesh, 12 steps): 23 s on 16 vCPUs (AMD EPYC).", "Our DFT code, r²SCAN single point with band energies, 3 runs (28 atoms, 3×3×3 k-mesh): from 10 s (bands at 30 k-points) to 41 s (bands at 52 k-points) on 16 vCPUs, summing to 70 s.", "Our DFT code, r²SCAN+SOC single point with band energies (28 atoms, 18 k-points, bands at 14 k-points): 24 s on 16 vCPUs (AMD EPYC).", "Together these used 41 vCPU-minutes."]}}